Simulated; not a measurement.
{"film": "amorphous InGaZnO₄ of low density (5.24 g/cm³)", "defect": "none", "method": "Plane-wave PAW DFT in VASP 6.6.1, with the potentials In_d, Ga_d_GW, Zn, O and H, at 450 eV, in a periodic amorphous cell of about 72 metal atoms, made self-consistent at the one k-point (¼, ¼, ¼). Each run begins with a rough one in PBEsol, which in a charged cell gives a BRMIX warning, as it starts from neutral atoms. Every run is a single point at a structure that r²SCAN relaxed in our DFT code, in a cell that a learned potential had quenched. r²SCAN and LAK are meta-GGAs, and HSE06 is a screened hybrid. A shift is a core electron's binding energy, as XPS sees it, less its element's mean in the perfect cell. An initial-state shift has no hole, and is that of the depth of r²SCAN's 1s level, for the metals too. A shift with the hole comes from the cost in total energy of taking an electron from one atom's O 1s, In 3d, Ga 2p or Zn 2p shell and out of the cell, while the valence electrons relax, without spin, and the atoms and the other core electrons are held. That cost less the 1s level's depth is set against its mean over eight O, or two atoms of that metal, drawn at random from the perfect cell, and the difference is added to the initial-state shift. So a cell's drawn atoms of one element have the same mean shift in every method, and the methods' agreement on the metals is partly by construction. The crystals were relaxed in r²SCAN in VASP, and then run likewise. In, Ga and Zn count as bonded to O within 2.65, 2.35 and 2.5 Å, and to H within 2.45, 2.2 and 2.25, and H to O within 1.3.", "film's_making": "The film is modelled by 8 cubic, periodic and stoichiometric cells of 168 atoms, with no surface and no hydrogen of their own. A learned potential cooled each from a melt, at 10 K/ps from 1,900 to 700 K, in a swollen box that it then released, which left it less dense, with wider voids. r²SCAN relaxed the cells to zero pressure, though a cube keeps a shear stress of about 1 GPa, and aged them: it put a vacancy (neutral, and +2) or a proton at each O, or a hydride beside each metal atom, relaxed, undid that and relaxed again, and kept any form that was over 0.04 eV lower with no O–O or metal–metal bond. A wider search can still find lower ones. A sputtered or ALD film isn't made so, and its structure may differ.", "known_errors": "An initial-state shift can have the wrong sign beside a defect: in our first 450 or so defects, r²SCAN's hole added 0.4 to 1.0 eV at a hydroxyl, and took 0.3 to 1.0 eV from a metal with trapped electrons, 0.2 ± 0.1 from a hydride's metal and 0.1 ± 0.2 from an O beside a vacancy. Beside a charged defect that was alone, with no free carriers, the shifts would be roughly 0.2 eV higher for each positive charge and lower for each negative one, which can be 100% of them, and that isn't added. The few drawn atoms leave the zero of the shifts with a hole unsure by about 0.04 eV, or 8% of a shift of 0.5 eV. In five defects' cells, a cutoff of 600 eV or four k-points moved r²SCAN's shifts by at most 0.01 eV, or 2% of their mean size. Between gases, such shifts were within about 5% of those of PySCF with all electrons, though each metal had only two or three gases. No larger cell was tried, and no second code has repeated a film.", "lab_check": "Against hydroxyls' measured O 1s shifts in eight crystalline hydroxides and oxyhydroxides, r²SCAN's were 14% (0.16 eV) off on average, mostly too small, which passes our bar of 25%. LAK's and HSE06's were 12% off. In amorphous InGaZnO₄, ZnGa₂O₄ and ZnAl₂O₄, seven separations of O 1s from a metal's line, less the same in that metal's own oxide, were 92% (0.23 eV) off in r²SCAN, which misses that bar, though the sources themselves scatter by 0.1 to 0.3 eV. The shifts of metal–metal bonds in GaSe and InSe had the right sign and were 33% too small, but are too few for a test. No shift at a vacancy or a hydride was checked.", "series": "XPS shifts: perfect cells of amorphous InGaZnO₄ of low density (5.24 g/cm³)", "cell": {"name": "cell 5", "atoms": "In24 Ga24 Zn24 O96", "side_Å": 13.19, "film's_density_g/cm³": 5.24}, "atoms": [{"line": "In 3d of atom 12", "neighbours": "O at 2.10, 2.12, 2.15, 2.23, 2.29 and 2.38 Å; nearest metal Zn at 3.14 Å", "initial-state_shift_in_r²SCAN_eV": -0.07, "shift_with_the_hole_eV": {"r²SCAN": -0.09, "LAK": -0.09, "HSE06": -0.09}}, {"line": "In 3d of atom 15", "neighbours": "O at 2.05, 2.07, 2.17, 2.19, 2.34 and 2.42 Å; nearest metal Zn at 3.02 Å", "initial-state_shift_in_r²SCAN_eV": 0.17, "shift_with_the_hole_eV": {"r²SCAN": 0.19, "LAK": 0.19, "HSE06": 0.2}}, {"line": "Ga 2p of atom 39", "neighbours": "O at 1.81, 1.83, 1.87 and 1.87 Å; nearest metal Ga at 3.04 Å", "initial-state_shift_in_r²SCAN_eV": 0.18, "shift_with_the_hole_eV": {"r²SCAN": 0.19, "LAK": 0.19, "HSE06": 0.19}}, {"line": "Ga 2p of atom 47", "neighbours": "O at 1.81, 1.82, 1.90 and 1.90 Å; nearest metal Ga at 2.98 Å", "initial-state_shift_in_r²SCAN_eV": 0.03, "shift_with_the_hole_eV": {"r²SCAN": 0.02, "LAK": 0.02, "HSE06": 0.02}}, {"line": "Zn 2p of atom 54", "neighbours": "O at 1.92, 1.92, 1.97 and 2.07 Å; nearest metal Zn at 2.92 Å", "initial-state_shift_in_r²SCAN_eV": -0.27, "shift_with_the_hole_eV": {"r²SCAN": -0.26, "LAK": -0.29, "HSE06": -0.26}}, {"line": "Zn 2p of atom 60", "neighbours": "O at 1.99, 2.02, 2.06, 2.07 and 2.19 Å; nearest metal Ga at 2.63 Å", "initial-state_shift_in_r²SCAN_eV": -0.04, "shift_with_the_hole_eV": {"r²SCAN": -0.04, "LAK": -0.02, "HSE06": -0.04}}, {"line": "O 1s of atom 80", "neighbours_(and_how_many_O_each_metal_has)": "Ga at 1.86 Å (4 O), Zn at 1.94 Å (4 O), In at 2.21 Å (6 O)", "initial-state_shift_in_r²SCAN_eV": -0.09, "shift_with_the_hole_eV": {"r²SCAN": -0.09, "LAK": -0.06, "HSE06": -0.08}}, {"line": "O 1s of atom 94", "neighbours_(and_how_many_O_each_metal_has)": "Zn at 1.92 Å (4 O), Zn at 2.00 Å (4 O), In at 2.21 Å (5 O), In at 2.23 Å (6 O)", "initial-state_shift_in_r²SCAN_eV": -0.37, "shift_with_the_hole_eV": {"r²SCAN": -0.43, "LAK": -0.43, "HSE06": -0.43}}, {"line": "O 1s of atom 106", "neighbours_(and_how_many_O_each_metal_has)": "Ga at 1.81 Å (4 O), Zn at 1.93 Å (4 O), Zn at 1.95 Å (4 O)", "initial-state_shift_in_r²SCAN_eV": -0.76, "shift_with_the_hole_eV": {"r²SCAN": -0.62, "LAK": -0.63, "HSE06": -0.65}}, {"line": "O 1s of atom 110", "neighbours_(and_how_many_O_each_metal_has)": "Zn at 1.88 Å (3 O), Zn at 2.00 Å (4 O), Zn at 2.03 Å (4 O), Zn at 2.06 Å (5 O)", "initial-state_shift_in_r²SCAN_eV": 0.3, "shift_with_the_hole_eV": {"r²SCAN": 0.21, "LAK": 0.19, "HSE06": 0.21}}, {"line": "O 1s of atom 119", "neighbours_(and_how_many_O_each_metal_has)": "Zn at 1.92 Å (4 O), Zn at 1.97 Å (4 O), Zn at 2.13 Å (4 O), In at 2.17 Å (6 O)", "initial-state_shift_in_r²SCAN_eV": -0.3, "shift_with_the_hole_eV": {"r²SCAN": -0.42, "LAK": -0.42, "HSE06": -0.44}}, {"line": "O 1s of atom 120", "neighbours_(and_how_many_O_each_metal_has)": "Ga at 1.86 Å (4 O), Zn at 1.99 Å (5 O), Zn at 2.06 Å (5 O), In at 2.34 Å (6 O)", "initial-state_shift_in_r²SCAN_eV": 0.05, "shift_with_the_hole_eV": {"r²SCAN": 0.05, "LAK": 0.05, "HSE06": 0.07}}, {"line": "O 1s of atom 146", "neighbours_(and_how_many_O_each_metal_has)": "Ga at 1.86 Å (4 O), In at 2.19 Å (5 O), In at 2.33 Å (5 O), In at 2.36 Å (5 O)", "initial-state_shift_in_r²SCAN_eV": 0.01, "shift_with_the_hole_eV": {"r²SCAN": -0.09, "LAK": -0.06, "HSE06": -0.04}}, {"line": "O 1s of atom 148", "neighbours_(and_how_many_O_each_metal_has)": "Ga at 1.81 Å (4 O), Zn at 1.93 Å (4 O), In at 2.04 Å (5 O)", "initial-state_shift_in_r²SCAN_eV": -0.74, "shift_with_the_hole_eV": {"r²SCAN": -0.52, "LAK": -0.53, "HSE06": -0.53}}], "initial-state_shifts_of_all_its_atoms_in_r²SCAN_eV": {"In": {"atoms": 24, "standard_deviation": 0.29, "least": -0.66, "most": 0.53, "mean_by_neighbours,_where_three_or_more_have_them": {"the 17 with 5 O": 0.0, "the 6 with 6 O": -0.06}}, "Ga": {"atoms": 24, "standard_deviation": 0.3, "least": -0.8, "most": 0.46, "mean_by_neighbours,_where_three_or_more_have_them": {"the 23 with 4 O": -0.02}}, "Zn": {"atoms": 24, "standard_deviation": 0.37, "least": -0.45, "most": 0.96, "mean_by_neighbours,_where_three_or_more_have_them": {"the 18 with 4 O": -0.11, "the 4 with 5 O": 0.09}}, "O": {"atoms": 96, "standard_deviation": 0.38, "least": -1.01, "most": 1.01, "mean_by_neighbours,_where_three_or_more_have_them": {"the 7 with Ga2Zn": 0.02, "the 5 with GaZn2": -0.34, "the 6 with In2Ga": 0.16, "the 8 with In2GaZn": 0.28, "the 3 with In2Zn": -0.75, "the 8 with In2Zn2": 0.01, "the 4 with In3": -0.29, "the 3 with In3Ga": 0.11, "the 3 with In3Zn": -0.06, "the 11 with InGa2": 0.28, "the 25 with InGaZn": -0.14, "the 4 with InGaZn2": 0.17}}}, "mean_binding_energy_of_O_1s_less_a_metal_line's,_less_the_same_in_its_crystalline_oxide_eV": {"In 3d, against In₂O₃": {"r²SCAN": 0.04, "LAK": 0.01, "HSE06": -0.02}, "Ga 2p, against β-Ga₂O₃": {"r²SCAN": -0.27, "LAK": -0.25, "HSE06": -0.31}, "Zn 2p, against ZnO": {"r²SCAN": -0.37, "LAK": -0.37, "HSE06": -0.35}}, "mean_seconds_for_one_hole_on_16_vCPUs,_with_the_last_two_starting_from_r²SCAN's_orbitals": {"the start in PBEsol": 234, "r²SCAN": 407, "LAK": 489, "HSE06": 2629}, "run_times": ["r²SCAN ground state, with core levels and field gradients, in VASP (168 atoms): 764 s on 16 vCPUs (Intel Xeon).", "single points with a core hole in r²SCAN, then LAK, then HSE06, in VASP, 14 runs (168 atoms): 2,483 to 4,817 s each on 16 vCPUs (AMD EPYC, Intel Xeon).", "LAK ground state, with core levels and field gradients, in VASP (168 atoms): 965 s on 16 vCPUs (AMD EPYC).", "HSE06 ground state, with core levels and field gradients, in VASP (168 atoms): 5,235 s on 16 vCPUs (AMD EPYC)."]}